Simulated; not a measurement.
{"formula": "PbFeGe3O7(OH)2·H2O", "space_group": "P2_1/m", "property": "refractive index and optical absorption", "method": {"name": "r²SCAN+U by independent particles, moved to HSE06's gap, without excitons, local fields, phonons or spin–orbit coupling", "program": "dft", "known_error": "We have no test on magnets, and in our tests on 54 other crystals with direct gaps over 1.2 eV, it missed the refractive index measured below the gap by 3% on average."}, "notes": ["In a magnet one shift for all transitions is crude, and those within an ion's own shell, which colour many such crystals, are missing. If p, d or f levels of Pb form a band edge, spin–orbit coupling mixes them, which can brighten a weak or forbidden transition, though not one that parity forbids, and can shrink the spread between polarisations.", "Spin–orbit coupling, which is left out, narrows the band gap by an estimated 0.21 eV, and may move the onsets by as much.", "The onsets share the error of HSE06's gap. In our tests on 44 magnetic insulators of 3d metals, HSE06 missed the measured gap, mostly an edge of absorption, by 0.7 eV on average, and was usually too wide.", "The remaining notes are on the crystal's structure and ground state.", "In our tests on oxides, the gap in r²SCAN with a U missed measured ones by 0.5 eV on average, and was about as often too wide as too narrow.", "With spin–orbit coupling a gap in r²SCAN+U is usually too narrow, so it needn't be nearer the real one than the gap without.", "r²SCAN+U can choose the wrong magnetic order, or give one to a crystal that really has none."], "caution": "The crystal's structure or ground state is in some doubt; see the notes after the results.", "values": {"refractive_index_at_long_wavelengths": 1.88, "electronic_permittivity": 3.53, "refractive_index_at_589_nm": 1.92, "refractive_index_at_589_nm_by_polarisation": {"at 26° from a": 1.9, "along b": 1.93, "at 48° from c": 1.93}, "birefringence_at_long_wavelengths": 0.027, "birefringence_at_589_nm": 0.034, "abbe_number": 31, "onset_of_direct_absorption_at_1_per_μm_eV": 4.19, "onset_above_band_gap_eV": 1.02, "onset_of_direct_absorption_at_10_per_μm_eV": 5.1, "direct_absorption_at_589_nm_per_μm": 0, "efficiency_of_an_ideal_solar_cell_0.5_μm_thick_by_direct_absorption_percent": 0.4}, "structure": {"cell": {"a": 5.414, "b": 13.59, "c": 5.91, "beta": 111.95}, "sites": [["Pb", "2e", 0.3234, 0.25, 0.149], ["Fe", "2a", 0, 0, 0], ["Ge", "2d", 0.5, 0, 0.5], ["Ge", "4f", 0.0023, 0.629, 0.4639], ["O", "2e", 0.0735, 0.25, 0.4739], ["O", "2e", 0.6835, 0.25, 0.9559], ["O", "4f", 0.1387, 0.1129, 0.8514], ["O", "4f", 0.1596, 0.0616, 0.3749], ["O", "4f", 0.3468, 0.6111, 0.5999], ["O", "4f", 0.3965, 0.5565, 0.1893], ["H", "4f", 0.3457, 0.6906, 0.1447], ["H", "4f", 0.4552, 0.0601, 0.867]], "relaxed_in": "r²SCAN+U (U = 2.5 eV on Fe)", "starting_structure": "a calculated one from the Materials Project"}, "ground_state": {"method": "r²SCAN+U", "program": "dft", "energy_above_hull_meV_per_atom": 0, "magnetic_order": "antiferromagnetic"}, "notes_on_the_results": {"notes": ["Every transition is moved up by 0.48 eV, which makes the least direct gap 3.18 eV, as in HSE06. That is also its band gap, to within 0.02 eV.", "The transition across r²SCAN+U's least direct gap is forbidden or nearly so: its Kane energy 2|p|²/m is under 0.01 eV. The first transition at that point whose mean Kane energy is 1 eV or more lies 1.81 eV higher.", "Direct absorption that is under 1 per μm, but can still matter in a thick piece, begins at the least direct gap of 3.18 eV.", "Some polarisation reaches 1 per μm at 4.16 eV, and at 4.68 eV all of them do, a spread of 0.52 eV. The first polarisation lies at 48° from a and the last at 26° from a, 74° apart.", "Up to 10 eV, the mean ε₂, smoothed by 0.1 eV, has a peak of 3.8 at 7.1 eV.", "Sunlight (AM1.5G) offers 1.1 mA/cm² above the band gap of 3.17 eV, of which a film 500 nm thick on a mirror, with no reflection at its front, absorbs 0.2. With only the radiative loss of a perfect absorber with that gap, a film's efficiency would be 0.4%.", "The remaining notes are on the crystal's structure and ground state.", "The ground state's band edges weren't searched for again with spin–orbit coupling, so its gap with that may be too wide."]}, "run_times": {"this_property": ["HSE06 single point with band energies, 2 runs (76 atoms, 8 k-points, bands at 4 k-points, spin-polarised): 91 s to 1.8 min each on 32 vCPUs (AMD EPYC).", "PBEsol+U single point, 2 runs (76 atoms, 4 k-points, spin-polarised): 25 to 29 s each on 4 vCPUs (AMD EPYC).", "PBEsol+U search for the lowest filling of the orbitals (76 atoms, 4 k-points, spin-polarised, light settings): 87 s on 16 vCPUs (AMD EPYC).", "r²SCAN+U single point with independent-particle optics (76 atoms, 48 k-points, 482 bands, k·p interpolation between the k-points, spin-polarised): 4.9 min on 16 vCPUs (AMD EPYC).", "r²SCAN+U single point with independent-particle optics (76 atoms, 48 k-points, 1 k-point for the optics, 128 empty bands, spin-polarised): 5.8 min on 16 vCPUs (AMD EPYC).", "Together these used 5.1 vCPU-hours."]}}